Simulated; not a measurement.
{"formula": "Sr2LaGaO5", "space_group": "Fmmm", "property": "point defect", "of": {"defect": "Ga on La's site"}, "method": {"name": "HSE06 supercell at one k-point, with the atoms held where r²SCAN left them after a search in PBEsol, and corrected for its size", "program": "VASP 6.6.1, with our DFT code for the band gap and the permittivities, and pydefect 0.10.1 for the correction", "known_error": "This sort of defect wasn't checked systematically, but donors' levels deeper than 0.1 eV were 0.3 eV from measured ones on average, and anion vacancies' 0.5 eV; it binds localised holes less deeply than our study in r²SCAN, by up to 2 eV in the widest gaps."}, "notes": ["Charges from +2 to −2 were calculated, in a supercell of 72 atoms whose images lie 9.7 Å apart. There, at one mean-value k-point, away from Γ, VASP relaxed 19 defect structures with PBEsol, and then, with r²SCAN, the best at each charge that the defect held. A relaxation stops, often at its first step in the second functional, once it is predicted to gain under 4 meV more in the first or 8 meV in the second, and that gain is counted. One that runs out of steps may have up to 50 meV left. The size correction (after Kumagai and Oba) uses a static permittivity of 36 to 53 by axis.", "VASP then ran HSE06 on six of the defect's structures and on the perfect cell, with the atoms held. Those are the states that were stable in r²SCAN or might become so, and the hybrid hasn't tested any other charge. The valence-band top is the perfect cell's highest level, moved by r²SCAN's step from its k-point to the true top, and the gap of 5.0 eV is HSE06's by our DFT code.", "An electron that might trap itself beside it wasn't sought.", "The remaining notes are on the crystal's structure and ground state.", "The gap in r²SCAN is typically 20 to 30% too narrow, by our tests."], "caution": "Some of these results are doubtful; see the notes after them.", "values": {"stable_charges": null, "transition_levels": null}, "structure": {"cell": {"a": 9.583, "b": 9.702, "c": 11.353}, "sites": [["Sr", "8f", 0.25, 0.25, 0.25], ["Sr", "8g", 0.1734, 0, 0], ["La", "8h", 0, 0.3208, 0], ["Ga", "8i", 0, 0, 0.2486], ["O", "8e", 0.25, 0.25, 0], ["O", "16m", 0, 0.1474, 0.1463], ["O", "16n", 0.1429, 0, 0.356]], "relaxed_in": "r²SCAN", "starting_structure": "a calculated one from the Materials Project"}, "ground_state": {"method": "r²SCAN", "program": "our DFT code", "energy_above_hull_meV_per_atom": 4, "magnetic_order": "none"}, "notes_on_the_results": {"notes": ["Its levels in HSE06 aren't settled, since the study in r²SCAN, with self-interaction taken out, traps a hole on it, and the hybrid binds it less than that study does, and by under 0.6 eV if at all, on a structure from that study.", "Counting from the valence-band top, the study from r²SCAN's energies, in the same gap, has (+2/+1) unsettled at 0.48 eV; (+1/0) at 0.82 eV; (0/−2) at 2.91 eV. That study's energy at a charge of +1 isn't plain r²SCAN's, whose self-interaction tends to spread a carrier. The trapped hole's energy is taken from its orbital, as calculated in the same structure without that carrier.", "These further numbers aren't settled. By HSE06's own states, at +2, +1, 0, −1 and −2, the metastable (+1/0) lies 0.45 eV above the valence-band top, (+2/0) lies 0.76 eV above the valence-band top and (0/−2) lies 2.03 eV below the conduction-band bottom."]}, "run_times": {"this_property": ["Our DFT code, r²SCAN single point (18 atoms, 32 k-points): 14 s on 4 vCPUs (Intel Xeon).", "Our DFT code, HSE06 single point with band energies (18 atoms, 3×3×3 k-mesh, bands at 2 k-points): 72 s on 16 vCPUs (Intel Xeon).", "Our DFT code, r²SCAN single point with band energies (18 atoms, 75 k-points, bands at 4 k-points): 26 s on 4 vCPUs (Intel Xeon).", "Our DFT code, r²SCAN DFPT Γ-point phonons, permittivity and Born charges with their ground state (18 atoms, 32 k-points, further k-points of its own for the field's response): 35 s on 16 vCPUs (AMD EPYC).", "pydefect, finite-size charge corrections, 28 runs: 2 to 5 s each on 4 vCPUs, summing to 65 s.", "Its runs, timed or not, include those on the perfect crystal, and the semilocal search for the defect's structures."]}}